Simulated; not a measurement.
{"formula": "C12H9ClN2O", "space_group": "P-1", "property": "relaxed structure and formation energy", "method": {"name": "r²SCAN+rVV10", "program": "dft", "known_error": "On molecular and organic crystals with hydrogen in our tests, none with a Hubbard U, it put 14 formation energies 0.1 eV per atom below their measured enthalpies, and made volumes 5% too small, on average. Its competing phases and elements may have used any of our builds. Put on one zero, their energies agreed within 0.13 meV per atom in nine of ten, but about one magnetic run in fifty ended in another state."}, "notes": ["The hull is built from a list of measured and predicted phases of these elements, in the same method. Most of those were relaxed by a learned potential and then loosely by DFT, which in a few left the potential's cell as it was.", "The formation energy leaves out zero-point energy, which matters with so much hydrogen, and in our tests those of compounds rich in N–H bonds lay 0.06 to 0.19 eV per atom below their measured enthalpies.", "The cohesive energy is relative to free atoms, and not to free molecules.", "An organic compound can lie far above the hull and still keep, since its bonds change only over high barriers.", "The groups are judged by their atoms' distances, and leave out bonds to metals.", "A label such as C1 counts that element's sites, in the structure's order.", "The formation energy is relative to graphite, H₂ molecules, O₂ molecules, N₂ molecules and Cl₂ molecules.", "Our list of phases has no other structure of this formula, so none was compared.", "In a crystal of molecules, the gap in r²SCAN+rVV10 was typically 35 to 45% narrower than by G₀W₀ in our tests."], "values": {"formation_energy_eV_per_atom": -0.101, "energy_above_hull_meV_per_atom": 257, "cohesive_energy_eV_per_atom": 5.19, "band_gap_eV": 2.79, "gap_is_direct": false, "least_direct_gap_eV": 2.83, "density_g_per_cm3": 1.54, "volume_Å3_per_atom": 10.02, "magnetic_order": "none", "covalent_groups_of_non_metals_per_formula_unit": {"C12H9ClN2O": 1}, "dimensions_of_bonding": 0, "is_polar": false, "nearest_neighbours_Å": {"H–N": 1.02, "C–H": 1.08, "C–O": 1.23, "C–N": 1.33, "C–C": 1.38, "C–Cl": 1.74}, "neighbours": {"C1, C2, C3, C8, C10, C11 and C12": "1 H at 1.08 Å and 2 C at 1.38 to 1.40 Å (C–C–C 118 to 121°)", "C4": "1 H at 1.09 Å, 1 N at 1.33 Å and 1 C at 1.39 Å (N–C–C 123°)", "C5 and C7": "1 N at 1.34 to 1.39 Å and 2 C at 1.39 to 1.50 Å", "C6": "1 O at 1.23 Å, 1 N at 1.36 Å and 1 C at 1.50 Å", "C9": "2 C at 1.39 Å (121° apart) and 1 Cl at 1.74 Å", "H1, H2, H3, H5, H6, H7, H8 and H9": "1 C at 1.08 to 1.09 Å", "H4": "1 N at 1.02 Å, facing 1 N at 2.13 Å (N–H···N 110°)", "O": "1 C at 1.23 Å", "N1": "2 C at 1.33 and 1.34 Å (118° apart)", "N2": "1 H at 1.02 Å and 2 C at 1.36 and 1.39 Å (C–N–C 129°)", "Cl": "1 C at 1.74 Å"}, "lowest_mixture_of_other_formulas": [{"formula": "C", "share_of_atoms": 0.48}, {"formula": "NH3·H2O", "space_group": "Pbca", "share_of_atoms": 0.28, "formation_energy_eV_per_atom": -0.675}, {"formula": "NH4Cl", "space_group": "P-43m", "share_of_atoms": 0.24, "formation_energy_eV_per_atom": -0.706, "structure_is_from": "the Materials Project"}], "energy_above_that_mixture_meV_per_atom": 257}, "structure": {"cell": {"a": 6.093, "b": 7.926, "c": 10.606, "alpha": 89.84, "beta": 87.47, "gamma": 78.25}, "sites": [["C", "2i", -0.0085, 0.0343, 0.2442], ["C", "2i", 0.0603, 0.9313, 0.3471], ["C", "2i", 0.0869, 0.4426, 0.3127], ["C", "2i", 0.1047, 0.4648, 0.7412], ["C", "2i", 0.1028, 0.6356, 0.1018], ["C", "2i", 0.1097, 0.7427, 0.9857], ["C", "2i", 0.1511, 0.0762, 0.1573], ["C", "2i", 0.2943, 0.4475, 0.255], ["C", "2i", 0.2871, 0.8711, 0.3634], ["C", "2i", 0.3039, 0.5479, 0.1485], ["C", "2i", 0.3793, 0.0139, 0.1755], ["C", "2i", 0.4476, 0.9119, 0.2781], ["H", "2i", 0.0631, 0.101, 0.5853], ["H", "2i", 0.0719, 0.3665, 0.3965], ["H", "2i", 0.1846, 0.9159, 0.7682], ["H", "2i", 0.2252, 0.2092, -0.0021], ["H", "2i", 0.2702, 0.4663, 0.6991], ["H", "2i", 0.3759, 0.1373, 0.7093], ["H", "2i", 0.4471, 0.3722, 0.291], ["H", "2i", 0.4617, 0.5579, 0.1013], ["H", "2i", 0.5037, 0.0503, 0.1104], ["O", "2i", 0.2886, 0.7566, 0.9328], ["N", "2i", 0.0987, 0.3714, 0.8455], ["N", "2i", 0.0965, 0.1807, 0.0526], ["Cl", "2i", 0.3754, 0.7407, 0.4915]], "relaxed_in": "r²SCAN+rVV10", "before_relaxation": {"source": "a measured one from the Crystallography Open Database", "space_group": "P-1", "cell": {"a": 6.308, "b": 8.251, "c": 10.766, "alpha": 87.36, "beta": 86.46, "gamma": 77.52}, "sites": [["C", "2i", 0.003, 0.0319, 0.2421], ["C", "2i", 0.0718, 0.9307, 0.3434], ["C", "2i", 0.0884, 0.444, 0.3127], ["C", "2i", 0.0958, 0.4667, 0.7385], ["C", "2i", 0.1001, 0.6353, 0.1029], ["C", "2i", 0.1036, 0.7419, 0.9868], ["C", "2i", 0.1535, 0.0797, 0.1557], ["C", "2i", 0.2869, 0.4514, 0.2559], ["C", "2i", 0.2905, 0.8756, 0.3599], ["C", "2i", 0.2944, 0.5493, 0.1489], ["C", "2i", 0.3745, 0.0235, 0.1743], ["C", "2i", 0.442, 0.9223, 0.2755], ["H", "2i", 0.0297, 0.1005, 0.5993], ["H", "2i", 0.0792, 0.3792, 0.3851], ["H", "2i", 0.145, 0.9313, 0.7688], ["H", "2i", 0.2038, 0.2032, 0.0037], ["H", "2i", 0.2293, 0.4719, 0.6985], ["H", "2i", 0.4104, 0.1147, 0.7127], ["H", "2i", 0.4144, 0.3915, 0.2889], ["H", "2i", 0.4267, 0.5573, 0.1087], ["H", "2i", 0.4771, 0.0547, 0.1177], ["O", "2i", 0.2745, 0.7569, 0.9325], ["N", "2i", 0.0948, 0.3721, 0.8431], ["N", "2i", 0.0964, 0.1838, 0.0509], ["Cl", "2i", 0.378, 0.7466, 0.4878]]}}, "measured": ["Measured at 291 K: a = 6.308 Å, b = 8.251 Å, c = 10.766 Å, α = 87.36°, β = 86.46° and γ = 77.52° (Zhang et al., Acta Crystallographica E, 2006; COD 2210553). The relaxed volume is 8.2% smaller. In the measured cell, the relaxed fractional coordinates put every atom but H within 0.09 Å of its measured place, and every H within 0.26 Å. A measured place of H is often rough, above all where it was found with X-rays, which hardly see H and put it too near the atom that it is bonded to."], "notes_on_the_results": {"notes": ["DFT reaches this structure both by itself and after a learned potential has taken the relaxation's first steps. No distortion of lower symmetry was looked for, except any that an order of spins or orbitals brings, so the crystal may be unstable against one.", "Its volume ends 8% smaller than in the measured structure from which it began. The calculation leaves out thermal and zero-point expansion.", "The strongest bonds, judged by their lengths, form separate C₁₂H₉ON₂Cl groups, and the shortest contact between those is H–O at 2.21 Å. Between atoms other than H it is C–O at 3.16 Å.", "No moments survive from a start with parallel spins.", "The band gap is indirect, from a point near k = (0.43, 0.22, −0.42) to the zone-boundary point k = (0.5, 0.5, 0.5). At their nearest, the two edges' k-points lie 0.23 Å⁻¹ apart. The least direct gap lies at a point near k = (0.47, 0.31, 0.52). Here k is in the reciprocal axes of the conventional cell."]}, "run_times": {"relaxation_and_ground_state": ["The learned potential PET-MAD, first guess at the structure, which DFT may not use (50 atoms): 19 s on 4 vCPUs (Intel Xeon).", "r²SCAN+rVV10 single point, 2 runs (50 atoms, 18 k-points, spin-polarised): 12 to 18 s each on 16 vCPUs (AMD EPYC).", "r²SCAN+rVV10 relaxation, 5 runs (50 atoms): from 11 s (24 k-points, 2 steps) to 38 s (18 k-points, 16 steps) on 16 vCPUs (AMD EPYC), summing to 95 s.", "r²SCAN+rVV10 single point with band energies, 3 runs (50 atoms, 24 k-points): from 9 s (bands at 15 k-points) to 18 s (bands at 82 k-points) on 16 vCPUs (AMD EPYC), summing to 43 s.", "Together these used 46 vCPU-minutes."]}}